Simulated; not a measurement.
{"material": "amorphous SiO₂/largely crystalline HfO₂ with an oxide layer of Li", "family": "dipole layers between amorphous silica and largely crystalline hafnia", "design": {"dopant": "Li", "codopant": null, "share": 50}, "added_cations_1e14_per_cm2": {"Li": 7.26}, "method": "Learned potentials made this structure. NEP89 quenched the two films, and PET-MAD relaxed them, and then, with every mass set to 25 u, melted the middle of the stack at 5000 K, held it at 3200 K for 4.5 ps, cooled it to 1400 K in 9 ps and then to 100 K, and relaxed it. r²SCAN at 500 eV (PAW, Γ point, dipole correction) then relaxed it for up to 12 steps, towards 0.12 eV/Å. Atoms tagged 0 stayed where the potentials put them, and those tagged 2 moved as one body. The undoped stacks' and crystalline oxides' values were calculated beforehand in the DFT code, with the same PAW files. A threshold shift is the vacuum step of a blank, which is the same stack with a layer of HfO₂, less this stack's.", "check_against_measurements": "This method missed its check: for six elements, differences between mean shifts were 0.32 V off, where 0.25 was allowed and predicting no change gives 0.44. That supports a large change's direction, and not its size. The other quantities are unchecked. No measured shift was compared for Li.", "limits": "There is no silicon channel, gate metal or fixed charge, and the layer was put at the interface by hand. The potentials have no explicit long-range electrostatics. PET-MAD's energies favour large dipoles more than r²SCAN's do, so it probably exaggerates differences between layers. The slab's free faces can set its gap. The melt's height is fixed by an assumed volume for each oxide, which the added thickness mostly repeats.", "note": "This is one small glass. Its step scatters from glass to glass by 0.6 to 1.2 V, depending on the layer, so only the mean of many is a prediction. A state's shares are as the DFT code divides it among the atoms, and another division would give other shares.", "zero_of_the_shifts": "The blank only adds HfO₂ to HfO₂, which should shift nothing, yet its vacuum step lies 0.26 ± 0.05 V from that of the stack with no layer, for an unknown cause. So the zero of these shifts is unsure by about that much, and those from the blank were mostly more negative than the measured ones.", "threshold_shift_of_all_cells_V": {"mean": -0.852, "standard_error": 0.079, "cells": 126, "mean_from_the_stack_with_no_layer": -0.586}, "r2SCAN": {"vacuum_step_hafnia_less_silica_eV": 0.309, "slab_gap_eV": 3.93, "highest_filled_state_shares": {"O": 0.95, "Si": 0.0, "Hf": 0.05, "Li": 0.0}, "lowest_empty_state_shares": {"O": 0.66, "Si": 0.3, "Hf": 0.0, "Li": 0.03}, "threshold_shift_V": -2.131, "largest_force_left_eV_per_angstrom": 0.112, "dopants": {"Li": {"effective_coordination_number": 3.11, "oxygen_bond_angstrom": 1.971, "share_of_its_oxygens_on_Si": 0.68, "share_of_its_oxygens_on_Hf": 0.45}}, "Si_O_Si_bridges": 42, "oxygens_on_one_Si": 12, "O_O_bonds": 0}, "structure_from_the_learned_potentials": {"cell_angstrom": [10.5, 10.5, 27.0], "elements": "O O Si O O O O O O Si Si Si Si O O Si O Si O O O Si Si O O Si O O Si O O O O Si O Si Si O O Si O O O O O O O O Si O O O Si O O O O Si Si Si Si O Si Si O O O O O Si O O Hf O O Hf O Hf Hf O O O Hf Hf O O Hf O Hf O Hf O O O Hf O Hf O O O O O Hf O O O O O O O O O O O O O O O O Hf O O Hf Hf O O O Hf O O Hf Hf O O O Hf O O Hf Hf O Hf Hf Hf Li O Li Li Li Li O Li Li Li O O", "tags": "110010010100100011101110111010101001111001101001011001010110000100111010212121212121211122222212111112212222111211112111111211222211222212212122111111111111", "positions_angstrom": [[0.987, 0.697, 12.305], [4.286, 8.473, 9.691], [0.344, 5.976, 6.01], [9.718, 9.804, 5.199], [7.892, 2.434, 17.189], [4.152, 6.838, 7.697], [7.251, 0.693, 5.083], [1.059, 2.232, 10.309], [0.529, 8.757, 7.318], [6.448, 1.024, 10.616], [0.458, 9.596, 8.69], [3.5, 6.407, 6.27], [6.637, 8.723, 11.964], [6.832, 5.11, 6.56], [0.654, 3.058, 7.742], [5.507, 4.121, 6.429], [7.165, 0.11, 9.476], [9.586, 8.55, 11.295], [7.818, 5.921, 8.811], [6.113, 8.684, 7.703], [3.001, 2.07, 8.499], [4.286, 2.911, 9.139], [7.848, 6.339, 10.382], [4.323, 5.068, 5.813], [8.253, 9.124, 12.043], [1.632, 9.686, 12.754], [3.092, 6.066, 14.562], [5.189, 3.599, 7.937], [1.397, 2.007, 8.72], [5.562, 2.706, 5.557], [6.731, 7.474, 10.806], [8.28, 10.356, 7.286], [1.224, 5.464, 16.245], [6.818, 10.139, 7.97], [4.544, 0.043, 5.167], [1.9, 2.002, 11.779], [5.515, 3.754, 14.307], [5.981, 10.281, 11.604], [9.825, 9.487, 9.916], [5.759, 1.071, 5.72], [3.595, 9.379, 7.317], [2.602, 6.662, 10.576], [5.294, 1.871, 9.901], [9.48, 6.137, 6.94], [1.811, 3.464, 12.486], [8.721, 3.647, 7.29], [3.735, 7.748, 5.308], [1.744, 8.991, 9.437], [0.486, 8.895, 5.683], [3.399, 1.539, 11.711], [9.286, 7.017, 10.812], [1.92, 6.02, 6.488], [4.563, 8.34, 8.121], [7.611, 4.879, 11.038], [1.916, 9.595, 5.239], [3.757, 4.043, 10.137], [0.292, 7.362, 5.114], [2.79, 8.215, 10.393], [9.384, 4.087, 14.506], [8.717, 0.44, 5.815], [3.476, 9.358, 5.689], [0.119, 4.393, 5.532], [10.071, 3.192, 6.526], [7.335, 3.669, 12.069], [9.642, 1.796, 5.813], [0.574, 0.648, 8.314], [2.821, 9.165, 11.708], [0.337, 8.723, 12.312], [8.798, 4.947, 15.862], [8.234, 5.179, 7.427], [5.838, 3.903, 12.646], [5.866, 0.78, 7.316], [6.551, 5.782, 20.39], [4.78, 7.607, 16.137], [4.802, 6.895, 20.099], [2.848, 6.81, 16.473], [6.55, 4.409, 21.862], [6.552, 6.601, 16.422], [1.304, 3.118, 21.49], [1.19, 8.01, 16.191], [3.053, 4.409, 21.861], [6.498, 0.185, 18.215], [8.303, 8.368, 21.486], [3.166, 1.612, 16.76], [1.305, 9.624, 19.904], [1.202, 0.523, 16.466], [8.479, 4.164, 17.825], [9.939, 0.215, 18.298], [3.051, 5.782, 20.388], [3.052, 9.659, 21.862], [10.052, 0.535, 20.386], [10.052, 4.412, 21.863], [3.052, 1.968, 21.917], [6.552, 7.218, 21.915], [1.256, 9.466, 17.763], [1.304, 4.373, 19.906], [2.049, 4.376, 14.401], [6.808, 5.394, 17.984], [3.939, 3.473, 14.216], [3.001, 8.291, 17.917], [4.964, 2.515, 16.949], [8.3, 4.373, 19.907], [8.303, 3.118, 21.49], [6.516, 8.138, 17.918], [10.052, 1.97, 21.914], [3.051, 7.218, 21.913], [4.802, 1.647, 20.1], [10.052, 7.221, 21.914], [8.275, 7.608, 16.145], [10.002, 8.242, 17.98], [7.437, 2.145, 11.355], [8.301, 9.623, 19.902], [9.776, 2.597, 14.971], [0.115, 4.964, 13.989], [8.289, 0.07, 16.195], [3.104, 0.206, 18.253], [8.302, 6.898, 20.099], [3.026, 5.559, 18.098], [5.765, 8.246, 13.193], [6.419, 1.334, 16.365], [5.912, 5.188, 15.025], [10.248, 3.01, 17.819], [9.846, 1.432, 16.583], [6.552, 0.532, 20.39], [2.432, 9.728, 14.1], [2.816, 2.784, 18.303], [10.052, 9.661, 21.856], [1.303, 8.368, 21.486], [4.802, 9.62, 19.905], [1.304, 1.65, 20.099], [8.23, 9.292, 17.776], [1.47, 4.116, 17.802], [4.803, 4.371, 19.904], [6.553, 1.968, 21.916], [6.553, 9.659, 21.861], [4.803, 8.366, 21.488], [10.033, 5.575, 18.226], [8.302, 1.649, 20.098], [3.052, 0.532, 20.39], [10.102, 6.78, 16.566], [1.302, 6.898, 20.098], [4.791, 9.265, 17.789], [10.051, 5.784, 20.39], [4.803, 3.117, 21.488], [3.95, 5.808, 9.583], [6.385, 2.444, 14.698], [4.192, 9.295, 14.656], [4.471, 3.775, 18.22], [4.149, 10.452, 12.102], [2.174, 4.899, 11.017], [1.959, 3.084, 15.954], [4.121, 3.25, 12.025], [4.809, 6.706, 13.904], [10.001, 0.945, 11.008], [8.351, 3.881, 13.274], [4.736, 10.496, 16.14]]}, "structure_after_r2SCAN": {"cell_angstrom": [10.5, 10.5, 27.0], "elements": "O O Si O O O O O O Si Si Si Si O O Si O Si O O O Si Si O O Si O O Si O O O O Si O Si Si O O Si O O O O O O O O Si O O O Si O O O O Si Si Si Si O Si Si O O O O O Si O O Hf O O Hf O Hf Hf O O O Hf Hf O O Hf O Hf O Hf O O O Hf O Hf O O O O O Hf O O O O O O O O O O O O O O O O Hf O O Hf Hf O O O Hf O O Hf Hf O O O Hf O O Hf Hf O Hf Hf Hf Li O Li Li Li Li O Li Li Li O O", "tags": "110010010100100011101110111010101001111001101001011001010110000100111010212121212121211122222212111112212222111211112111111211222211222212212122111111111111", "positions_angstrom": [[0.913, 0.63, 12.214], [4.274, 8.477, 9.689], [0.344, 5.976, 6.01], [9.718, 9.804, 5.199], [7.711, 2.12, 17.039], [4.152, 6.838, 7.697], [7.251, 0.693, 5.083], [1.009, 2.211, 10.257], [0.529, 8.757, 7.318], [6.4, 0.957, 10.597], [0.458, 9.596, 8.69], [3.5, 6.407, 6.27], [6.555, 8.654, 11.94], [6.832, 5.11, 6.56], [0.654, 3.058, 7.742], [5.507, 4.121, 6.429], [7.149, 0.05, 9.48], [9.518, 8.509, 11.261], [7.798, 5.904, 8.8], [6.113, 8.684, 7.703], [2.999, 2.047, 8.455], [4.276, 2.881, 9.12], [7.801, 6.285, 10.377], [4.323, 5.068, 5.813], [8.173, 9.06, 12.002], [1.552, 9.634, 12.719], [2.956, 5.858, 14.467], [5.189, 3.599, 7.937], [1.4, 1.997, 8.696], [5.562, 2.706, 5.557], [6.666, 7.4, 10.785], [8.28, 10.356, 7.286], [1.084, 5.166, 16.149], [6.818, 10.139, 7.97], [4.544, 0.043, 5.167], [1.839, 1.922, 11.702], [5.406, 3.529, 14.182], [5.915, 10.22, 11.579], [9.797, 9.448, 9.885], [5.759, 1.071, 5.72], [3.595, 9.379, 7.317], [2.586, 6.632, 10.51], [5.272, 1.819, 9.858], [9.48, 6.137, 6.94], [1.734, 3.382, 12.384], [8.721, 3.647, 7.29], [3.735, 7.748, 5.308], [1.741, 8.993, 9.429], [0.486, 8.895, 5.683], [3.331, 1.455, 11.598], [9.235, 6.973, 10.787], [1.92, 6.02, 6.488], [4.563, 8.34, 8.121], [7.578, 4.812, 11.0], [1.916, 9.595, 5.239], [3.723, 4.006, 10.108], [0.292, 7.362, 5.114], [2.774, 8.191, 10.375], [9.287, 3.832, 14.434], [8.717, 0.44, 5.815], [3.476, 9.358, 5.689], [0.119, 4.393, 5.532], [10.071, 3.192, 6.526], [7.265, 3.568, 11.988], [9.642, 1.796, 5.813], [0.574, 0.648, 8.314], [2.773, 9.096, 11.715], [0.264, 8.666, 12.281], [8.677, 4.647, 15.777], [8.234, 5.179, 7.427], [5.753, 3.747, 12.524], [5.866, 0.78, 7.316], [6.361, 5.413, 20.259], [4.618, 7.334, 16.033], [4.612, 6.526, 19.968], [2.692, 6.511, 16.411], [6.359, 4.04, 21.731], [6.39, 6.322, 16.366], [1.113, 2.749, 21.359], [1.031, 7.704, 16.075], [2.863, 4.04, 21.73], [6.314, -0.133, 18.065], [8.112, 8.0, 21.355], [2.987, 1.28, 16.622], [1.114, 9.255, 19.773], [1.006, 0.223, 16.36], [8.308, 3.831, 17.714], [9.731, -0.119, 18.149], [2.86, 5.413, 20.257], [2.861, 9.29, 21.731], [9.862, 0.166, 20.255], [9.862, 4.043, 21.732], [2.862, 1.599, 21.786], [6.362, 6.849, 21.784], [1.074, 9.146, 17.637], [1.113, 4.004, 19.776], [1.937, 4.162, 14.33], [6.632, 5.061, 17.868], [3.829, 3.289, 14.043], [2.827, 7.964, 17.83], [4.777, 2.207, 16.785], [8.11, 4.004, 19.776], [8.112, 2.749, 21.359], [6.344, 7.821, 17.835], [9.862, 1.601, 21.783], [2.861, 6.849, 21.782], [4.612, 1.278, 19.969], [9.862, 6.852, 21.783], [8.104, 7.302, 16.037], [9.826, 7.912, 17.86], [7.432, 2.063, 11.268], [8.11, 9.254, 19.771], [9.66, 2.32, 14.838], [-0.003, 4.734, 13.906], [8.102, -0.245, 16.041], [2.924, -0.136, 18.111], [8.111, 6.529, 19.968], [2.873, 5.201, 17.984], [5.658, 8.161, 13.145], [6.232, 1.032, 16.21], [5.793, 4.95, 14.911], [10.072, 2.682, 17.667], [9.649, 1.116, 16.441], [6.361, 0.164, 20.259], [2.323, 9.696, 14.077], [2.626, 2.421, 18.177], [9.861, 9.292, 21.725], [1.113, 8.0, 21.355], [4.611, 9.251, 19.774], [1.113, 1.281, 19.968], [8.057, 8.982, 17.641], [1.304, 3.77, 17.682], [4.613, 4.002, 19.774], [6.362, 1.599, 21.785], [6.362, 9.29, 21.73], [4.612, 7.997, 21.358], [9.859, 5.242, 18.102], [8.111, 1.28, 19.968], [2.861, 0.164, 20.26], [9.936, 6.465, 16.456], [1.111, 6.529, 19.967], [4.619, 8.957, 17.663], [9.861, 5.415, 20.26], [4.613, 2.748, 21.357], [3.983, 5.778, 9.623], [6.234, 2.19, 14.55], [4.074, 9.017, 14.553], [4.267, 3.446, 18.079], [4.093, 10.408, 12.125], [2.111, 4.869, 10.977], [1.85, 2.798, 15.808], [4.007, 3.178, 11.988], [4.709, 6.512, 13.882], [9.901, 0.956, 10.964], [8.24, 3.716, 13.215], [4.577, 10.189, 16.002]]}, "run_times": ["melt and quench of 2 cells with the learned potential PET-MAD, 64 runs (156 atoms): 1,979 to 5,468 s each on 4 vCPUs (AMD EPYC, Intel Xeon).", "r²SCAN relaxation, 126 runs (156 atoms): 79 to 797 s each on 16 vCPUs (AMD EPYC, Intel Xeon).", "HSE06 single point, 4 runs (156 atoms): 360 to 636 s each on 16 vCPUs (AMD EPYC, Intel Xeon)."]}